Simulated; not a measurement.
{"formula": "Cu2Zn3", "space_group": "P-3m1", "property": "Bader charges", "method": {"name": "r²SCAN, with Bader's analysis of the density", "program": "our DFT code", "known_error": "In our tests on over 100 crystals, our DFT code's and VASP's mean charges of an element differed by 0.01 e in the median, and by about 0.3 e at most, in perchlorates, where our DFT code's match a calculation with all the electrons."}, "notes": ["A Bader charge is not an oxidation state: in a salt it's usually smaller, and in an alloy it also counts how the atoms share the space.", "Our own script averages the atoms' charges, and gives any maximum of the density on a bond between two like atoms of a non-metal or metalloid to those atoms.", "Electrons between the atoms, as in an electride, count as an atom's unless the density has a maximum there."], "caution": "The crystal's structure or ground state is in some doubt; see the notes after the results.", "values": {"mean_charges_e": {"Cu": -0.29, "Zn": 0.19}, "mean_basin_volumes_Å3": {"Cu": 13.5, "Zn": 14.5}}, "structure": {"cell": {"a": 4.059, "c": 4.954}, "sites": [["Cu", "2d", "1/3", "2/3", 0.1385], ["Zn", "1a", 0, 0, 0], ["Zn", "2d", "1/3", "2/3", 0.6358]], "relaxed_in": "r²SCAN", "starting_structure": "a calculated one from the Alexandria database"}, "ground_state": {"method": "r²SCAN", "program": "our DFT code", "energy_above_hull_meV_per_atom": 85, "magnetic_order": "none"}, "notes_on_the_results": {"notes": ["The remaining notes are on the crystal's structure and ground state.", "Another structure of this formula, one from Alexandria in space group Fdd2, lies 25 meV per atom below the crystal."]}, "run_times": {"this_property": ["Our DFT code, r²SCAN single point with Bader charges (5 atoms, 1,152 k-points): 13 s on 4 vCPUs (Intel Xeon)."]}}